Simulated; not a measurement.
{"formula": "Sc2RuAl4Ge2", "space_group": "I4/mmm", "property": "optical response and colour of a metal", "method": {"name": "r²SCAN", "program": "dft", "known_error": "In our tests on 21 metals, its reflectance near 633 nm missed the measured one by 4 percentage points in the median, but by 19 to 28 in copper, TiN and AuAl₂, and in an earlier test by 38 in VN."}, "notes": ["The spectrum is that of independent particles, without local fields or spin–orbit coupling. The free electrons' damping isn't calculated, but taken as 0.1 eV. The transitions between bands are smeared by 0.1 eV, and their lifetimes, which would smooth peaks and dips, are left out.", "A reflectance is a flat surface's at normal incidence, and the colour is that of its mirror reflection in daylight. They and ε are means over polarisations. The film is free-standing and has that mean ε, and the sunlight is AM1.5G. The sphere is far smaller than the wavelength, and a value for a range is a mean over photon energy.", "The lowest plasmon is taken as the first energy at which ε₁ rises through zero with an ε₂ under 2, or under 5 if that zero is sharp. The strongest peak of energy loss can lie far higher. Over 8 eV ε₁ often grazes zero, so the plasmon can be many eV wide, and another zero could have counted. Its energy hasn't been tested against measurement."], "structure": {"cell": {"a": 4.09, "c": 19.064}, "sites": [["Sc", "4e", 0, 0, 0.184], ["Ru", "2a", 0, 0, 0], ["Al", "8g", 0, 0.5, 0.0714], ["Ge", "4e", 0, 0, 0.3289]], "relaxed_in": "r²SCAN", "starting_structure": "a guess, made by putting other elements into a structure that a learned potential had relaxed, and scaling its cell"}, "values": {"unscreened_plasma_energy_of_free_electrons_eV": 3.58, "least_unscreened_plasma_energy_over_polarisations_eV": 3.16, "polarisation_of_plasmon_and_onset": "across c", "lowest_plasmon_eV": 16.4, "interband_onset_eV": null, "reflectance_percent": {"450 nm": 45, "550 nm": 46, "633 nm": 45, "650 nm": 46}, "permittivity_at_633_nm": {"ε1": 4.8, "ε2": 15}, "interband_ε2": {"0.5 eV": 40, "0.75 eV": 26, "1 eV": 26, "1.25 eV": 18, "1.5 eV": 17, "2 eV": 15, "3 eV": 14, "5 eV": 11}, "colour_CIELAB": {"L*": 73, "a*": -1, "b*": 0, "C*": 1}, "sunlight_absorbed_by_an_opaque_piece_percent": 50, "daylight_through_a_10_nm_film_percent": 28, "width_of_hyperbolic_range_eV": 0.0, "absorption_of_a_small_sphere_in_water_um2_per_um3": {"400 to 700 nm": 13, "700 to 1350 nm": 6.5}, "mean_interband_ε2_from_800_to_2500_nm": 24}, "ground_state": {"method": "r²SCAN", "program": "dft", "energy_above_hull_meV_per_atom": 18, "magnetic_order": "none"}, "notes_on_the_results": {"notes": ["The free electrons' plasma energy is 3.58 eV (3.8 across c and 3.2 along c). The plasmon is given for light polarised across c, where the crystal conducts best. That polarisation's ε₁ first rises through zero at 0.94 eV, but with an ε₂ of 25 that is too damped to count as a plasmon. The lowest zero that is sharp, or has little loss, is the plasmon at 16.40 eV.", "For light polarised across c, the ε₂ of the transitions between bands is already over 1 at 0.3 eV, the lowest energy that is looked at, so no onset is given. A clear window, in which it stays under 1 just above the plasmon, is looked for only where the plasmon lies under 5 eV.", "At 633 nm, depending on the polarisation, it reflects 46% across c and 43% along c, a contrast of 3 points.", "The absorption of a small sphere of it in water has no strong, clear peak between 0.5 and 5 eV, but rises to 46 μm² per μm³ by 5 eV. The sphere's plasmon needs ε₁ near −3.5 and a small ε₂.", "From 0.73 eV to 1.28 eV, ε₁ is negative for one polarisation and positive for another, and that is the widest of several such stretches. But to count as hyperbolic it has to be larger in size than ε₂ in both, and no such range is 0.05 eV wide. Within that stretch it comes nearest at 0.80 eV, where ε is −6.0 + 27i across c and 4.1 + 30i along c."]}, "run_times": {"this_property": ["r²SCAN single point with independent-particle optics (9 atoms, 512 k-points, 104 bands, k·p interpolation between the k-points): 62 s on 4 vCPUs (AMD EPYC)."]}}